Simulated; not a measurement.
{"formula": "Sr3V2O8", "space_group": "R-3m", "property": "second-order optical susceptibility", "method": {"name": "the symmetry of the structure as r²SCAN relaxed it, within 0.03 Å", "program": "dft", "known_error": "It is exact for that structure, but the relaxation can lose a weak distortion, and can't find one that the starting structure's symmetry forbids."}, "notes": ["The remaining notes are on the crystal's structure and ground state.", "In our tests on thirteen oxides of pentavalent V, the gap in r²SCAN was from 13% narrower than the measured one to 30% wider, and more often wider."], "structure": {"cell": {"a": 5.609, "c": 20.119}, "sites": [["Sr", "3a", 0, 0, 0], ["Sr", "6c", 0, 0, 0.202], ["V", "6c", 0, 0, 0.4061], ["O", "6c", 0, 0, 0.3219], ["O", "18h", 0.1659, 0.8341, 0.5652]], "relaxed_in": "r²SCAN", "starting_structure": "a calculated one from the Open Quantum Materials Database"}, "values": {"powder_d_pm_per_V": 0.0, "largest_d_with_pump_and_harmonic_polarised_alike_pm_per_V": 0.0}, "ground_state": {"method": "r²SCAN", "program": "dft", "energy_above_hull_meV_per_atom": 0, "magnetic_order": "none"}, "notes_on_the_results": {"notes": ["It is zero, since the crystal has an inversion centre.", "The remaining notes are on the crystal's structure and ground state.", "The crystal's relaxation began in space group C2 with 13 atoms in the primitive cell, and ended within 0.03 Å of the higher symmetry of space group R-3m."]}}